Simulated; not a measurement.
{"series": "Wet etching by HF, with 4 further water molecules: Ge(GeH₃)–GeH₃, with H or OH on the centre", "what_changes": "the number of OH groups on the centre", "about": "These values are gathered from the members' own records, and the series may have further members that aren't given here. A pair of members is compared in the methods that have both. The methods disagree on it if two put it in opposite orders, each by more than any stated margin, and it's otherwise too close to tell if one is within that margin. Signs are counted likewise. A percentage is null where the mean size is within the margin. Agreement between methods doesn't show that they're right.", "quantities": [{"quantity": "the free-energy barrier at 25 °C, in kJ/mol, as the largest rise from the separate reactants, their complex or an intermediate", "methods_and_checks": ["Each cluster is a free molecule, whose name gives the bond that breaks after a dash, or as atoms 1 and 2 of its SMILES, and one step's rate isn't a film's etch rate. The functionals' values are def2-TZVPD single points by PySCF 2.15.1, in SMD water unless another continuum is named, on B3LYP-D4's structures, which a learned potential proposed, and with B3LYP-D4's vibrations. Any CCSD(T) is Psi4 1.11's DLPNO, with MP2's correction to the basis limit and ωB97M-V's solvation. The separate reactants are the cluster alone, and the etchant with its waters, each at 1 mol/L but for water, which is pure. Every method's barrier is along the path whose top is the lowest found by ωB97M-V, though it may start from a minimum beside that path, and every method's highest free energy is on that same path, which needn't be the lowest by the other methods. These calculations missed their check against measurements. ωB97M-V's barriers are 13 kJ/mol (17%) off on average for molecules in water, and order 49 of 53 clearly different pairs rightly, but its differences are about as far off as the measured ones are large. Against films' etch rates it's 27 kJ/mol (30%) off for Si, Ge and their compounds, and 44 (54%) too low for metals' oxides. It orders only 24 of 35 clear pairs of films rightly, and wrongly makes nitride faster than silica in dilute HF, and Ge slower than Si in H₂O₂."], "members": [{"member": "GeH₂(GeH₃)–GeH₃", "note": "Direct. Its record lists a doubt.", "ωB97M-V": 152.4, "PBE0-D3(BJ)": 158.8, "r²SCAN-D4": 147.5, "LC-ωPBE-D3(BJ)": 163.0, "ωB97M-V in C-PCM": 162.6}, {"member": "Ge(GeH₃)(OH)₂–GeH₃", "note": "Associative. Its record lists a doubt.", "ωB97M-V": 129.5, "PBE0-D3(BJ)": 129.4, "r²SCAN-D4": 121.4, "LC-ωPBE-D3(BJ)": 150.2, "ωB97M-V in C-PCM": 139.3}], "agreement": {"margin": 4.0, "all methods": {"on_each_member's_sign": {"agree": 2, "disagree": 0}, "on_each_pair's_order": {"agree": 1, "disagree": 0}}, "PBE0-D3(BJ) against ωB97M-V": {"on_each_member's_sign": {"agree": 2, "disagree": 0}, "on_each_pair's_order": {"agree": 1, "disagree": 0}, "mean_difference": 3.15, "mean_absolute_difference_as_percent_of_the_mean_size": 2.3, "mean_absolute_difference_in_changes_between_members_as_percent_of_their_mean_size": 28.4}, "r²SCAN-D4 against ωB97M-V": {"on_each_member's_sign": {"agree": 2, "disagree": 0}, "on_each_pair's_order": {"agree": 1, "disagree": 0}, "mean_difference": -6.5, "mean_absolute_difference_as_percent_of_the_mean_size": 4.6, "mean_absolute_difference_in_changes_between_members_as_percent_of_their_mean_size": 14.0}, "LC-ωPBE-D3(BJ) against ωB97M-V": {"on_each_member's_sign": {"agree": 2, "disagree": 0}, "on_each_pair's_order": {"agree": 1, "disagree": 0}, "mean_difference": 15.6, "mean_absolute_difference_as_percent_of_the_mean_size": 11.1, "mean_absolute_difference_in_changes_between_members_as_percent_of_their_mean_size": 44.1}, "ωB97M-V in C-PCM against ωB97M-V": {"on_each_member's_sign": {"agree": 2, "disagree": 0}, "on_each_pair's_order": {"agree": 1, "disagree": 0}, "mean_difference": 10.0, "mean_absolute_difference_as_percent_of_the_mean_size": 7.1, "mean_absolute_difference_in_changes_between_members_as_percent_of_their_mean_size": 1.7}}}, {"quantity": "the path's highest free energy above the separate reactants at 25 °C, in kJ/mol", "methods_and_checks": ["Each cluster is a free molecule, whose name gives the bond that breaks after a dash, or as atoms 1 and 2 of its SMILES, and one step's rate isn't a film's etch rate. The functionals' values are def2-TZVPD single points by PySCF 2.15.1, in SMD water unless another continuum is named, on B3LYP-D4's structures, which a learned potential proposed, and with B3LYP-D4's vibrations. Any CCSD(T) is Psi4 1.11's DLPNO, with MP2's correction to the basis limit and ωB97M-V's solvation. The separate reactants are the cluster alone, and the etchant with its waters, each at 1 mol/L but for water, which is pure. Every method's barrier is along the path whose top is the lowest found by ωB97M-V, though it may start from a minimum beside that path, and every method's highest free energy is on that same path, which needn't be the lowest by the other methods. These calculations missed their check against measurements. ωB97M-V's barriers are 13 kJ/mol (17%) off on average for molecules in water, and order 49 of 53 clearly different pairs rightly, but its differences are about as far off as the measured ones are large. Against films' etch rates it's 27 kJ/mol (30%) off for Si, Ge and their compounds, and 44 (54%) too low for metals' oxides. It orders only 24 of 35 clear pairs of films rightly, and wrongly makes nitride faster than silica in dilute HF, and Ge slower than Si in H₂O₂."], "members": [{"member": "GeH₂(GeH₃)–GeH₃", "ωB97M-V": 152.4, "PBE0-D3(BJ)": 158.8, "r²SCAN-D4": 147.5, "LC-ωPBE-D3(BJ)": 163.0, "ωB97M-V in C-PCM": 162.6}, {"member": "Ge(GeH₃)(OH)₂–GeH₃", "ωB97M-V": 129.5, "PBE0-D3(BJ)": 129.4, "r²SCAN-D4": 121.4, "LC-ωPBE-D3(BJ)": 150.2, "ωB97M-V in C-PCM": 139.3}], "agreement": {"margin": 4.0, "all methods": {"on_each_member's_sign": {"agree": 2, "disagree": 0}, "on_each_pair's_order": {"agree": 1, "disagree": 0}}, "PBE0-D3(BJ) against ωB97M-V": {"on_each_member's_sign": {"agree": 2, "disagree": 0}, "on_each_pair's_order": {"agree": 1, "disagree": 0}, "mean_difference": 3.15, "mean_absolute_difference_as_percent_of_the_mean_size": 2.3, "mean_absolute_difference_in_changes_between_members_as_percent_of_their_mean_size": 28.4}, "r²SCAN-D4 against ωB97M-V": {"on_each_member's_sign": {"agree": 2, "disagree": 0}, "on_each_pair's_order": {"agree": 1, "disagree": 0}, "mean_difference": -6.5, "mean_absolute_difference_as_percent_of_the_mean_size": 4.6, "mean_absolute_difference_in_changes_between_members_as_percent_of_their_mean_size": 14.0}, "LC-ωPBE-D3(BJ) against ωB97M-V": {"on_each_member's_sign": {"agree": 2, "disagree": 0}, "on_each_pair's_order": {"agree": 1, "disagree": 0}, "mean_difference": 15.6, "mean_absolute_difference_as_percent_of_the_mean_size": 11.1, "mean_absolute_difference_in_changes_between_members_as_percent_of_their_mean_size": 44.1}, "ωB97M-V in C-PCM against ωB97M-V": {"on_each_member's_sign": {"agree": 2, "disagree": 0}, "on_each_pair's_order": {"agree": 1, "disagree": 0}, "mean_difference": 10.0, "mean_absolute_difference_as_percent_of_the_mean_size": 7.1, "mean_absolute_difference_in_changes_between_members_as_percent_of_their_mean_size": 1.7}}}, {"quantity": "the free energy of the whole reaction with the neutral reagent, between separate molecules with no explicit water at 25 °C, in kJ/mol", "methods_and_checks": ["Each cluster is a free molecule, whose name gives the bond that breaks after a dash, or as atoms 1 and 2 of its SMILES, and one step's rate isn't a film's etch rate. The functionals' values are def2-TZVPD single points by PySCF 2.15.1, in SMD water unless another continuum is named, on B3LYP-D4's structures, which a learned potential proposed, and with B3LYP-D4's vibrations. Any CCSD(T) is Psi4 1.11's DLPNO, with MP2's correction to the basis limit and ωB97M-V's solvation. The separate reactants are the cluster alone, and the etchant with its waters, each at 1 mol/L but for water, which is pure.", "Against eight measured equilibria, ωB97M-V's net reactions are 28 kJ/mol (109%) too favourable for the four in which HF replaces a borate's OH, and 6 (47%) off on average for the rest.", "Against the NBS tables (Wagman et al., J. Phys. Chem. Ref. Data 11, Suppl. 2, 1982), ωB97M-V in SMD hydrates a lone HF 14 kJ/mol (43%) too weakly, and a water 4 kJ/mol (16%) too strongly, which by itself makes the side with HF too high."], "members": [{"member": "GeH₂(GeH₃)–GeH₃", "ωB97M-V": -25.9, "PBE0-D3(BJ)": -11.1, "r²SCAN-D4": -23.6, "LC-ωPBE-D3(BJ)": -20.6, "CCSD(T)": -14.6, "ωB97M-V in C-PCM": -20.6}, {"member": "Ge(GeH₃)(OH)₂–GeH₃", "ωB97M-V": -57.6, "PBE0-D3(BJ)": -43.6, "r²SCAN-D4": -58.6, "LC-ωPBE-D3(BJ)": -52.6, "CCSD(T)": -48.6, "ωB97M-V in C-PCM": -55.9}], "agreement": {"margin": 4.0, "all methods": {"on_each_member's_sign": {"agree": 2, "disagree": 0}, "on_each_pair's_order": {"agree": 1, "disagree": 0}}, "PBE0-D3(BJ) against ωB97M-V": {"on_each_member's_sign": {"agree": 2, "disagree": 0}, "on_each_pair's_order": {"agree": 1, "disagree": 0}, "mean_difference": 14.4, "mean_absolute_difference_as_percent_of_the_mean_size": 34.5, "mean_absolute_difference_in_changes_between_members_as_percent_of_their_mean_size": 2.5}, "r²SCAN-D4 against ωB97M-V": {"on_each_member's_sign": {"agree": 2, "disagree": 0}, "on_each_pair's_order": {"agree": 1, "disagree": 0}, "mean_difference": 0.65, "mean_absolute_difference_as_percent_of_the_mean_size": 4.0, "mean_absolute_difference_in_changes_between_members_as_percent_of_their_mean_size": 10.4}, "LC-ωPBE-D3(BJ) against ωB97M-V": {"on_each_member's_sign": {"agree": 2, "disagree": 0}, "on_each_pair's_order": {"agree": 1, "disagree": 0}, "mean_difference": 5.15, "mean_absolute_difference_as_percent_of_the_mean_size": 12.3, "mean_absolute_difference_in_changes_between_members_as_percent_of_their_mean_size": 0.9}, "CCSD(T) against ωB97M-V": {"on_each_member's_sign": {"agree": 2, "disagree": 0}, "on_each_pair's_order": {"agree": 1, "disagree": 0}, "mean_difference": 10.1, "mean_absolute_difference_as_percent_of_the_mean_size": 24.3, "mean_absolute_difference_in_changes_between_members_as_percent_of_their_mean_size": 7.3}, "ωB97M-V in C-PCM against ωB97M-V": {"on_each_member's_sign": {"agree": 2, "disagree": 0}, "on_each_pair's_order": {"agree": 1, "disagree": 0}, "mean_difference": 3.5, "mean_absolute_difference_as_percent_of_the_mean_size": 8.4, "mean_absolute_difference_in_changes_between_members_as_percent_of_their_mean_size": 11.4}}}]}